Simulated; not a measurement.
{"formula": "FeNi12Sb3", "space_group": "P4/mmm", "property": "magnetic ground state among collinear orders", "method": {"name": "r²SCAN", "program": "dft", "known_error": "On metals of V to Ni other than oxides and halides in our tests, it told rightly whether a magnet has a net moment or is an antiferromagnet in 82 of 96, made strong magnets' net moments 14% too large on average, and gave moments to 13 of 22 that have no magnetic order. Its competing phases and elements may have used any of our builds. Put on one zero, their energies agreed within 0.13 meV per atom in nine of ten, but about one magnetic run in fifty ended in another state."}, "notes": ["The moments are spins alone, and a site's is that within a sphere whose radius is about 0.4 of its atom's shortest bond.", "A label such as Ni1 counts that element's sites, in the structure's order.", "The values with spin–orbit coupling rest on a further run, with no atom moved and the spins started along c. All the others leave it out.", "Moments that are too large can reverse the polarisation's sign, as they do in iron.", "r²SCAN puts the magnetic metals Cr, Fe and Co too low in energy beside many of their compounds, so one that has been made can seem unstable, most of all where that element is among its competing phases.", "In our tests r²SCAN made most magnetic metals' net moments too large, a few by over half. A weak moment can be several times too large, and even a large one may not be real."], "caution": "Some of these results are doubtful; see the notes after them.", "values": {"magnetic_order": "ferromagnetic", "kind_of_order_is_decided_in_this_method": false, "net_moment_μB_per_formula_unit": 6.02, "magnetisation_T": 0.36, "site_moments_μB": {"Fe": 3.24, "Ni1": 0.77, "Ni3": 0.09, "Ni4": 0.53}, "spin_polarisation_at_fermi_level_percent": -15, "with_spin_orbit": {"sizes_of_spin_moments_μB": {"Fe": 3.25, "Ni": {"from": 0.03, "to": 0.79}}, "net_spin_moment_μB_per_formula_unit": 6.41}, "without_it_on_the_same_k_points": {"sizes_of_spin_moments_μB": {"Fe": 3.25, "Ni": {"from": 0.03, "to": 0.79}}, "net_spin_moment_μB_per_formula_unit": 6.43}, "list_of_orders": [{"order": "parallel spins", "energy_meV_per_magnetic_atom": 0}, {"order": "spins opposed in none of the Fe–Fe pairs at 3.66 Å and all at 14.50 Å", "energy_meV_per_magnetic_atom": 2.0}, {"order": "spins opposed in 1/4 of the Fe–Fe pairs at 3.66 Å and none at 14.50 Å", "energy_meV_per_magnetic_atom": 25}, {"order": "spins opposed in half of the Fe–Fe pairs at 3.66 Å and none at 14.50 Å", "energy_meV_per_magnetic_atom": 45}, {"order": "spins opposed in all of the Fe–Fe pairs at 3.66 Å and all at 14.50 Å", "energy_meV_per_magnetic_atom": 48}]}, "structure": {"cell": {"a": 3.663, "c": 14.503}, "sites": [["Fe", "1a", 0, 0, 0], ["Ni", "1c", 0.5, 0.5, 0], ["Ni", "1d", 0.5, 0.5, 0.5], ["Ni", "2h", 0.5, 0.5, 0.2456], ["Ni", "4i", 0, 0.5, 0.1142], ["Ni", "4i", 0, 0.5, 0.3722], ["Sb", "1b", 0, 0, 0.5], ["Sb", "2g", 0, 0, 0.2426]], "relaxed_in": "r²SCAN", "starting_structure": "a calculated one from the Alexandria database"}, "ground_state": {"method": "r²SCAN", "program": "dft", "energy_above_hull_meV_per_atom": 41}, "notes_on_the_results": {"notes": ["By their coarse meshes of k-points, the list's energies can be several meV off.", "The polarisation is averaged over about 0.1 eV, and is negative since it favours the minority spin.", "The magnetic order is undecided, since the lowest states are too close to rank with confidence. One of them has opposed spins and no net moment, and the values are for another.", "This is the lowest state found from nine collinear starts. The list's distances and energies, per magnetic atom, are from rougher runs with fewer k-points, on the structure relaxed from parallel spins. With the full k-points, and relaxed only where that promised a gain, the best other state lies 0.4 meV per magnetic atom higher. The list leaves out further states, from +46 up. The atoms that count as magnetic here are all of the Fe and 5/12 of the Ni."]}}